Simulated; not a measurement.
{"formula": "KTaBr6", "space_group": "F-43m", "property": "orbital make-up of the electronic states", "method": {"name": "r²SCAN+rVV10, with Löwdin's projections of the states", "program": "our DFT code", "known_error": "In our tests on 61 crystals, our DFT code and VASP agreed within 0.05 eV on a centre and 1 point on a share nine times in ten, but another choice of orbitals often changes a share by 10 to 60% of itself, and typically moves a centre by 0.1 eV, or by 0.3 for an early metal's d and 0.7 for a metal's p."}, "notes": ["Our DFT code projects the states on free atoms' orbitals, made orthogonal by Löwdin's method, and our own script averages over energy, so counts and shares are approximate.", "A shell's centre is the mean energy of the middle 80% of its filled states, over all its element's atoms, and its marks are the means around their 10% and 90% points. Its count includes its share of the bonds, so a formally empty shell has one too.", "Energies are from the valence-band top, and states are counted down to −17 eV. A shell may have gaps between its marks, so its centre is a mean and needn't be a level. Weight in a distant band can pull a mark far out, and the centre too.", "The shares of the highest filled and the lowest empty state are means over any states that are degenerate with them. Those within 0.3 eV can differ, since a flatter band nearby can outweigh that state.", "The rest of the states lies in shells that aren't named, such as most elements' outer s, or in no orbital, as between the atoms. Most metals' empty p shells aren't projected on, so their neighbours' counts and shares take in part of that weight.", "These states are calculated without spin–orbit coupling, which would split Br 4p and Ta 5d.", "The remaining notes are on the crystal's structure and ground state.", "The gap of a halide in r²SCAN+rVV10 is typically 25 to 35% too narrow, by our tests.", "With spin–orbit coupling a gap in r²SCAN+rVV10 is usually too narrow, so it needn't be nearer the real one than the gap without."], "caution": "The crystal's structure or ground state is in some doubt; see the notes after the results.", "values": {"filled_shells": {"K 3p": {"electrons_per_atom": 6.0, "centre_eV": -12.64, "lower_mark_eV": -12.7, "upper_mark_eV": -12.6}, "Ta 5d": {"electrons_per_atom": 3.4, "centre_eV": null, "lower_mark_eV": null, "upper_mark_eV": -2.4}, "Br 4p": {"electrons_per_atom": 5.3, "centre_eV": -1.76, "lower_mark_eV": -3.5, "upper_mark_eV": -0.4}}, "shares_within_0.3_eV_of_the_valence_band_top_percent": {"Br 4p": 100}, "shares_within_0.3_eV_of_the_conduction_band_bottom_percent": {"Ta 5d": 70, "Br 4p": 25, "the rest": 5}, "shares_of_the_highest_filled_state_percent": {"Br 4p": 100}, "shares_of_the_lowest_empty_state_percent": {"Ta 5d": 73, "Br 4p": 21, "the rest": 6}}, "structure": {"cell": {"a": 10.346}, "sites": [["K", "4a", 0, 0, 0], ["Ta", "4c", 0.25, 0.25, 0.25], ["Br", "24g", 0.0068, 0.25, 0.25]], "relaxed_in": "r²SCAN+rVV10", "starting_structure": "a calculated one, made by putting other elements into a structure from the Materials Project or the Crystallography Open Database and relaxing it with the learned potential PET-OMat"}, "ground_state": {"method": "r²SCAN+rVV10", "program": "our DFT code", "energy_above_hull_meV_per_atom": 26, "magnetic_order": "none"}, "notes_on_the_results": {"notes": ["Part of Ta 5d lies far down, among the s bands, which pull its lower mark down to −9.9 eV, and can pull its centre too, which comes out at −3.36 eV, so neither is given as a value.", "The highest energy at which K 3p holds most of the states is −12.62 eV, and the next band begins 7.85 eV above that.", "The remaining notes are on the crystal's structure and ground state.", "The crystal's relaxation began in space group R3m with 8 atoms in the primitive cell, and ended within 0.03 Å of the higher symmetry of space group F-43m.", "The crystal lies 26 meV per atom above another structure of this formula, one built by analogy with a form of KTaCl₆, in space group C2/c."]}, "run_times": {"this_property": ["Our DFT code, r²SCAN+rVV10 single point with density of states (8 atoms, 5×5×5 k-mesh, 10×10×10 k-mesh for the density of states): 38 s on 16 vCPUs (Intel Xeon)."]}}